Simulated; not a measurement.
{"formula": "Mg4CrRh5", "space_group": "P4/mmm", "property": "plasma frequency and Fermi velocity", "method": {"name": "r²SCAN", "program": "The DFT code and BoltzTraP2 26.3.1", "known_error": "In our tests on 28 metals, its plasma frequencies missed the measured ones by 13% in the median and were mostly too high, most of all in the magnets Fe and FeSn, at 1.7 and 2.6 times the measured."}, "notes": ["BoltzTraP2 interpolated the bands from 5970 irreducible k-points. The sums over the Fermi surface are at 300 K, without spin–orbit coupling, averaged over magnetic domains. The plasma frequency is Drude's, unscreened. All electrons are taken to have one mean free path λ, which isn't calculated. Correlations that make electrons heavier are left out.", "These are the figures of the magnetic order that is given, and can change much with that order.", "The remaining notes are on the crystal's structure and ground state.", "r²SCAN puts the magnetic metals Cr, Fe and Co too low in energy beside many of their compounds, so one that has been made can seem unstable, most of all where that element is among its competing phases.", "r²SCAN can give a metal moments that are too large, or that the real one lacks, and can choose the wrong order."], "values": {"plasma_frequency_eV": 4.5, "rms_fermi_velocity_1e5_m_per_s": 4.67, "resistivity_times_mean_free_path_1e-16_ohm_m2": 12.3, "lowest_plasma_frequency_eV": 3.21, "highest_plasma_frequency_eV": 5.03, "resistivity_times_mean_free_path_along_best_axis_1e-16_ohm_m2": 10.1, "resistivity_times_mean_free_path_along_worst_axis_1e-16_ohm_m2": 21.7}, "structure": {"cell": {"a": 3.066, "c": 15.426}, "sites": [["Mg", "2g", 0, 0, 0.1997], ["Mg", "2g", 0, 0, 0.3994], ["Cr", "1a", 0, 0, 0], ["Rh", "1d", 0.5, 0.5, 0.5], ["Rh", "2h", 0.5, 0.5, 0.0929], ["Rh", "2h", 0.5, 0.5, 0.298]], "relaxed_in": "r²SCAN", "starting_structure": "a calculated one from the Alexandria database"}, "ground_state": {"method": "r²SCAN", "program": "dft", "energy_above_hull_meV_per_atom": 17, "magnetic_order": "antiferromagnetic"}, "notes_on_the_results": {"notes": ["The plasma frequency is 5.03 eV in the ab plane and 3.21 along c, with a root mean square of 4.50. On their own k-mesh, these sums have 0.52 states per eV and atom at the Fermi level.", "The resistivity times λ is 10.1 × 10⁻¹⁶ Ω m² in the ab plane and 21.7 along c, with a harmonic mean of 12.3."]}, "run_times": {"this_property": ["r²SCAN single point with band energies, 36 runs (20 atoms, 288 k-points, spin-polarised): from 47 s (bands at 60 k-points) to 2.5 min (bands at 332 k-points) on 16 vCPUs, summing to 56 min.", "BoltzTraP2, band interpolation and Boltzmann transport, 5 runs (20 atoms): from 5 s (30 bands, 60 irreducible k-points) to 44 s (32 bands, 2,289 irreducible k-points) on 4 vCPUs (AMD EPYC), summing to 72 s.", "BoltzTraP2, band interpolation and Boltzmann transport (20 atoms, 32 bands, 5,970 irreducible k-points): 3.1 min on 32 vCPUs (AMD EPYC).", "Together these used 17 vCPU-hours."]}}